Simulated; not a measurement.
{"formula": "AgCu2SbS4", "space_group": "I-42m", "property": "lattice thermal conductivity", "of": {"temperature_K": 600}, "method": {"name": "the phonons' Boltzmann equation with three-phonon, four-phonon and isotope scattering but none by electrons, and wave-like tunnelling between branches, on forces from r²SCAN", "program": "The DFT code, phono3py 4.13 and FourPhonon 1.3, with our own scripts for the force constants", "known_error": "In our tests near 300 K, some in PBEsol, crystals that were too anharmonic for this method or had imaginary modes came out at 0.3 to 4 times the measured value."}, "notes": ["Ag and Cu are ordered here on sites with like surroundings, over which a real sample may mix them at random. The conductivity is the ordered model's. Scattering by disorder is left out, so the disordered alloy's may be several times lower, above all where it mixes unlike masses.", "In r²SCAN the crystal has no gap, or one of under 0.1 eV. Heat that electrons carry, which is most of a good metal's, is left out, and so is their scattering of phonons. In our test, InAs, InSb and black phosphorus, whose calculated gaps are under 0.1 eV, came within 13% of their measured conductivities. Cu, TiC and θ-TaN came within 15% of the lattice's part in published calculations that have that scattering, but W was 4 times as high. Al was about 2 to 3.5 times as high as published even without it. TiN, HfN, TaC and NbC, which were checked for their high values, were 4 to 9 times as high as published lattice parts.", "The supercells' electrons are smeared by 0.2 eV, which weakens any anomaly that comes from the Fermi surface.", "Wavevectors q are in the reciprocal axes of the conventional cell.", "The values leave out spin–orbit coupling.", "The remaining notes are on the crystal's structure and ground state.", "r²SCAN puts Cu's and Ag's filled d levels too high, so such a compound's gap is typically 0.6 to 1.1 eV too narrow, and can close."], "caution": "Some of these results are doubtful; see the notes after them.", "structure": {"cell": {"a": 5.579, "c": 10.71}, "sites": [["Ag", "2a", 0, 0, 0], ["Cu", "4d", 0, 0.5, 0.25], ["Sb", "2b", 0, 0, 0.5], ["S", "8i", 0.2402, 0.2402, 0.3603]], "relaxed_in": "r²SCAN", "starting_structure": "a calculated one from the Alexandria database"}, "values": {"conductivity_W_per_m_K": null}, "ground_state": {"method": "r²SCAN", "program": "dft", "energy_above_hull_meV_per_atom": 18, "magnetic_order": "none"}, "notes_on_the_results": {"notes": ["The conductivity isn't settled, since in displacements as large as thermal motion's at 600 K the cubic forces are 36.2% of the harmonic ones, and we trust force constants of the lattice at rest only up to 30%. The fitted force constants give no imaginary phonon.", "Its phonons' widths are on average 9.0% of their frequencies, where we trust this perturbation theory only up to 8%. Without four-phonon scattering, whose calculated rates are unsure once they are so high, the mean width would be 4.5%. The solution itself came to 0.68 W/(m K), as a mean over directions. That and the figures below may be far off, and count as no values. In our tests, crystals that were too anharmonic mostly came out at 0.4 to 0.9 times their measured conductivities, but CuI at 4 times. The force constants were fitted to the forces in 140 randomly displaced supercells, without the long-range forces of Born charges, which need a gap.", "By direction, the solution came to 0.74 W/(m K) in the plane of a and b, and 0.56 along c.", "The heat capacity is 1.95 MJ/(m³ K). In displacements as large as classical thermal motion's, the cubic forces are 36% of the harmonic ones. The strongest bonds set that figure, which says little of a loosely held atom. Over all the modes, most of which carry little heat, the phonons' widths are on average 9.0% of their frequencies, and would be 4.5% without four-phonon scattering. Four-phonon collisions make 44% of the scattering of those that carry the heat.", "Half of the heat is carried by phonons below 31 cm⁻¹, and nine tenths below 97, in a spectrum that reaches 344 and whose widest gap runs from 141 to 207. Half is carried by free paths of over 6.9 nm, in modes that hold 0.74% of the heat capacity. Half is carried by phonons that are faster than 1.7 km/s, and half by those that live longer than 4.3 ps. These medians follow whichever modes still carry the heat, so more scattering can raise them.", "By frequency, in steps of 20 cm⁻¹ from zero, the shares of the heat are 31, 30, 13, 10, 6, 4 and 1%, with 4% above 140. By branch, counted from the lowest at each wavevector, the first 6 carry 29, 28, 8, 6, 7 and 2%, and the other 18 together 19%.", "These are the 8 modes with the largest shares of the heat on this mesh of 1,210 wavevectors, each with its number of equivalent wavevectors, its frequency, speed and lifetime, and their joint share: branch 2 at q = (1/11, 0, 0), ×4, 14 cm⁻¹, 2.5 km/s, 52 ps, 9.6%; branch 1 at q = (1/11, 0, 1/5), ×8, 14 cm⁻¹, 1.6 km/s, 33 ps, 4.8%; branch 1 at q = (1/11, 0, 0), ×4, 13 cm⁻¹, 2.2 km/s, 24 ps, 3.3%; branch 3 at q = (0, 0, 1/5), ×2, 26 cm⁻¹, 4.1 km/s, 11 ps, 3.0%; branch 1 at q = (1/11, 1/11, 1/5), ×8, 19 cm⁻¹, 1.7 km/s, 20 ps, 2.8%; branch 2 at q = (1/11, 0, 1/5), ×8, 20 cm⁻¹, 2.2 km/s, 9.6 ps, 2.6%; branch 1 at q = (1/11, 1/11, 0), ×4, 13 cm⁻¹, 1.6 km/s, 40 ps, 2.5%; branch 3 at q = (1/11, 0, 0), ×4, 23 cm⁻¹, 4.1 km/s, 4.3 ps, 2.1%. The modes nearest Γ also stand for the longer waves that the mesh misses, so their shares, and those of the lowest frequencies, depend on the mesh. The four-phonon rates are sampled at random, so the lifetime and share of a mode that is scattered mostly that way can be far off.", "It would be 84% higher without four-phonon scattering, the same with one isotope of each element, and the same by relaxation times, which treat every collision as resisting the flow. Tunnelling between modes gives 26% of it, or 0.18 W/(m K), which is left out of the shares of the heat above. Our own correction for the longest sound waves, which phono3py's mesh samples poorly, gives 11% of the conductivity. In grains of 100 nm, whose walls scatter every phonon, it is 0.59 W/(m K), or 87% as much. Of the heat in those grains, tunnelling aside, half is carried below 37 cm⁻¹ and nine tenths below 102, and the lowest three branches carry 59%. With the bulk crystal's tunnelling, the conductivity within such a grain is 0.64 W/(m K) along a, 0.64 along b and 0.49 along c. Tunnelling isn't calculated again for the mean values without four-phonon scattering, with one isotope of each element and in grains, but is held at 0.18 W/(m K).", "By the fitted force constants, the lowest optical mode at Γ is 42 cm⁻¹, moving the atoms mostly perpendicular to c, with 52% of its kinetic energy on Ag, 33% on Cu and 15% on S; and the lowest mode of the waves that double the cell, at the zone-boundary point q = (0, 0, 1), is 40 cm⁻¹, moving the atoms mostly perpendicular to c, with 71% of its kinetic energy on Ag, 14% on S and 12% on Cu.", "At 600 K its phonons are strongly damped. Heat then also shifts their frequencies, which is left out, and can change the value by a third or more.", "A separate calculation of its harmonic spectrum, by frozen waves, found no imaginary mode at its own wavevectors."]}, "run_times": {"this_property": ["Drawing of randomly displaced supercells: 1 s on 4 vCPUs (AMD EPYC).", "r²SCAN single point, 144 runs: from 12 s (24 atoms, 32 k-points) to 61 s (40 atoms, 72 k-points) on 16 vCPUs, summing to 54 min.", "phono3py and FourPhonon, phonon Boltzmann transport with three-phonon scattering and randomly sampled four-phonon processes, after a fit of force constants to given forces (8 atoms, 1,210 three-phonon q-points): 4.9 min on 16 vCPUs (AMD EPYC).", "Together these used 16 vCPU-hours."]}}